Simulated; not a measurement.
{"formula": "UAu2Si2", "space_group": "I4/mmm", "property": "electric field gradients and quadrupole couplings", "method": {"name": "r²SCAN", "program": "dft", "known_error": "In our tests on 74 crystals, none a known magnet or with a U, 83 quadrupole couplings lay typically 10% from the measured ones, but small ones can be far off, and in four salts with nearly degenerate d orbitals Fe's Mössbauer splittings were mostly 1.6 to 3 times too large."}, "notes": ["The gradients are for atoms at rest. Vzz is the tensor's principal value of largest size. A coupling is the size of eQVzz/h, for the isotope's tabulated quadrupole moment Q (Stone, IAEA, INDC(NDS)-0833, 2021). The gradients are calculated with harder PAW data than usual, which can change the gradients at elements other than Au by about a tenth.", "Spin–orbit coupling is left out, which can move the gradients at and beside U and Au. In our tests it moved some heavy elements' by next to nothing, and Bi's in Bi₂Se₃ by over half.", "The gradients are those of the magnetic state, whose order, uneven filling of the orbitals or slight distortion can give a site a gradient or an asymmetry that the structure's symmetry forbids. Where it makes a site's atoms differ, the largest is given. An NQR line leaves out the hyperfine field of that order, which would split it.", "The remaining notes are on the crystal's structure and ground state.", "A partly filled 5f shell has several states in r²SCAN, and a calculation can end in one that is up to 0.1 eV per atom above the lowest, with another gap and another ranking of the magnetic orders. In our tests, r²SCAN's volumes for metals with moments on uranium ran from 4% too small to 7% too large.", "DFT can miss strong correlation in the 5f bands of uranium, so the real states at the Fermi level may be quite different.", "r²SCAN can give a metal moments that are too large, or that the real one lacks, and can choose the wrong order."], "caution": "Some of these results are doubtful; see the notes after them.", "values": {"sites": {"U": {"Vzz_1e21_V_per_m2": null}, "Si": {"Vzz_1e21_V_per_m2": 1.35, "asymmetry": 0.0}}}, "structure": {"cell": {"a": 4.242, "c": 10.406}, "sites": [["U", "2a", 0, 0, 0], ["Au", "4d", 0, 0.5, 0.25], ["Si", "4e", 0, 0, 0.3886]], "relaxed_in": "r²SCAN", "starting_structure": "a calculated one from the Materials Project"}, "ground_state": {"method": "r²SCAN", "program": "dft", "energy_above_hull_meV_per_atom": 0, "magnetic_order": "antiferromagnetic"}, "notes_on_the_results": {"notes": ["In 10²¹ V/m², Vzz comes out as +3.72 (asymmetry 0.00) at U. That isn't given as a value, since the f shell may be partly filled, and this calculation can't be relied on for which of its orbitals are filled.", "By Löwdin's projections, Au's d orbitals hold 9.57 electrons, and dxy + dx²−y² − (dxz + dyz)/2 − dz² is +0.05, with z along the axis of Vzz. These counts move charge from anions to cations, so they compare only between sites with like neighbours, and to about 0.03 electron. A positive imbalance makes Vzz more positive, but uneven p orbitals, which aren't counted, often outweigh it.", "At Si, a coarser mesh of k-points may change the gradient by up to a quarter, or by 0.04 × 10²¹ V/m² where it is small.", "The remaining notes are on the crystal's structure and ground state.", "The ground state's moments on uranium are the spins alone, without the orbital moments that spin–orbit coupling brings. The real moments on uranium, and their order, may be quite different, and in many such metals they vanish."]}, "run_times": {"this_property": ["r²SCAN single point with electric field gradients, 2 runs (10 atoms, spin-polarised, 800 eV cutoff): 44 s (968 k-points) and 91 s (2,250 k-points) on 16 vCPUs (AMD EPYC).", "r²SCAN single point (10 atoms, 486 k-points, spin-polarised): 25 s on 16 vCPUs (AMD EPYC).", "Together these used 43 vCPU-minutes."]}}